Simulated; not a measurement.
{"formula": "UO2At", "space_group": "Cmcm", "property": "effective masses", "method": {"name": "r²SCAN+rVV10 without spin–orbit coupling or phonons, as the bare bands' conductivity masses, averaged over each edge's carriers at 300 K", "program": "The DFT code and BoltzTraP2 26.3.1", "known_error": "We have no test on magnets or on bands as narrow as its electrons', whose masses depend strongly on the functional, and whose real carriers often hop as small polarons."}, "notes": ["The layers lie in the ac plane.", "A carrier's mass is the harmonic mean over directions.", "The distance to the next band is the least at one k-point, among the states within 0.1 eV of the edge.", "The masses are averaged over magnetic domains.", "The moments are held in their order, which a real crystal may have lost at 300 K. Another order, even of nearly the same energy, can halve or double a heavy mass.", "In reality an actinide's 5f bands are much changed by spin–orbit coupling and by correlation, which are left out, so the figures for any edge that is made of them are only a rough guide.", "The remaining notes are on the crystal's structure and ground state.", "Nearly all the compounds of At from which the hull is built are copies of like elements' compounds, so a missing competing phase is likelier than usual.", "Spin–orbit coupling, left out unless a result names it, is strong in At. In our r²SCAN tests it raised four astatides' formation energies by 0.2 eV per At atom, lowered KAtF₄'s by as much, and narrowed the astatides' gaps by up to 0.9 eV.", "A partly filled 5f shell has several states in r²SCAN, and a calculation can end in one that is up to 0.1 eV per atom above the lowest, with another gap and another ranking of the magnetic orders.", "The ground state's moments on uranium are the spins alone, without the orbital moments that spin–orbit coupling brings. The real moments on uranium, and their order, may be quite different, or they may vanish.", "r²SCAN puts the filled 5f levels of uranium too high and the empty ones too low, so the real gap may be much wider than r²SCAN's, as it was by 1.5 to 2 eV in our tests of three dioxides.", "The ground state's two gaps alone don't show whether spin–orbit coupling has inverted the bands.", "r²SCAN+rVV10 can choose the wrong magnetic order, or give one to a crystal that really has none."], "caution": "Some of these results are doubtful; see the notes after them.", "structure": {"cell": {"a": 4.13, "b": 22.363, "c": 4.102}, "sites": [["U", "4c", 0, 0.0679, 0.25], ["O", "4c", 0, 0.5684, 0.25], ["O", "4c", 0, 0.967, 0.25], ["At", "4c", 0, 0.8186, 0.25]], "relaxed_in": "r²SCAN+rVV10", "starting_structure": "a guess, made by putting other elements into another crystal's structure, with its cell estimated from like compounds, by learned potentials and a fit to DFT's volumes"}, "values": {"electron_mass_mₑ": 3.8, "electron_masses_by_direction_mₑ": {"along c": 1.6, "along b": 9.8, "along a": 16}, "electron_mass_within_layers_mₑ": 2.9, "electron_density_of_states_mass_mₑ": 6.0, "effective_density_of_conduction_states_at_300_K_per_cm3": 3.7e+20, "distance_to_the_next_conduction_band_of_its_spin_eV": 0.02, "hole_mass_mₑ": 1.0, "hole_masses_by_direction_mₑ": {"along a": 0.41, "along c": 3.3, "along b": 4.7}, "hole_mass_within_layers_mₑ": 0.73, "hole_density_of_states_mass_mₑ": 2.3, "effective_density_of_valence_states_at_300_K_per_cm3": 8.5e+19, "distance_to_the_next_valence_band_of_its_spin_eV": 0.02}, "ground_state": {"method": "r²SCAN+rVV10", "program": "dft", "energy_above_hull_meV_per_atom": 55, "magnetic_order": "antiferromagnetic"}, "notes_on_the_results": {"notes": ["The gap of these bands, 0.40 eV, is well under HSE06's, 1.20, so their edges may be other states than the real ones, or have other shapes.", "The magnetic cell is twice as large as the crystal's primitive cell. That folds the bands, so the next band can be the same one, brought from another wavevector.", "The remaining notes are on the crystal's structure and ground state.", "In its magnetic order, a distortion strains the crystal by up to 0.2% and shifts atoms by up to 0.06 Å, which is averaged out in the structure that is given."]}, "run_times": {"this_property": ["r²SCAN+rVV10 single point with band energies, 6 runs (16 atoms, 120 k-points, spin-polarised): from 70 s (bands at 1 k-point) to 6.5 min (bands at 320 k-points) on 16 vCPUs (Intel Xeon), summing to 17 min.", "BoltzTraP2, band interpolation and Boltzmann transport (16 atoms, 16 bands, 608 irreducible k-points): 8 s on 4 vCPUs (AMD EPYC).", "Together these used 4.5 vCPU-hours."]}}